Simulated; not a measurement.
{"formula": "CaIr5Zn7", "space_group": "Imm2", "property": "Bader charges", "method": {"name": "r²SCAN, with Bader's analysis of the density", "program": "our DFT code", "known_error": "In our tests on over 100 crystals, our DFT code's and VASP's mean charges of an element differed by 0.01 e in the median, and by about 0.3 e at most, in perchlorates, where our DFT code's match a calculation with all the electrons."}, "notes": ["Sites are numbered by element in the order of the structure's list, and are given only where an element's atoms differ by 0.05 e or more.", "A Bader charge is not an oxidation state: in a salt it's usually smaller, and in an alloy it also counts how the atoms share the space.", "Our own script averages the atoms' charges, and gives any maximum of the density on a bond between two like atoms of a non-metal or metalloid to those atoms.", "Electrons between the atoms, as in an electride, count as an atom's unless the density has a maximum there.", "The values leave out spin–orbit coupling."], "values": {"mean_charges_e": {"Ca": 1.43, "Ir": -0.83, "Zn": 0.39}, "charges_of_unlike_sites_e": {"Ir1": -0.64, "Ir2": -0.88, "Zn1": 0.34, "Zn2": 0.42, "Zn3": 0.31, "Zn4": 0.4, "Zn5": 0.43}, "mean_basin_volumes_Å3": {"Ca": 12.7, "Ir": 20.0, "Zn": 13.0}}, "structure": {"cell": {"a": 5.485, "b": 8.759, "c": 8.481}, "sites": [["Ca", "2a", 0, 0, 0], ["Ir", "2b", 0, 0.5, 0.2624], ["Ir", "8e", 0.2442, 0.254, 0.7542], ["Zn", "2a", 0, 0, 0.3327], ["Zn", "2a", 0, 0, 0.6679], ["Zn", "2b", 0, 0.5, 0.7344], ["Zn", "4d", 0, 0.2872, 0.5004], ["Zn", "4d", 0, 0.336, 0.0071]], "relaxed_in": "r²SCAN", "starting_structure": "a calculated one from the Alexandria database"}, "ground_state": {"method": "r²SCAN", "program": "our DFT code", "energy_above_hull_meV_per_atom": 60, "magnetic_order": "none"}, "run_times": {"this_property": ["Our DFT code, r²SCAN single point with Bader charges (13 atoms, 500 k-points): 26 s on 16 vCPUs (AMD EPYC)."]}}